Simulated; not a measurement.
{"formula": "MgBeSi2P4", "space_group": "I-4", "property": "infrared spectrum", "method": {"name": "r²SCAN, from the harmonic vibrations at Γ and the Born charges", "program": "dft", "known_error": "In our tests of r²SCAN on 200 measured infrared and Raman lines of 41 crystals, half of the frequencies were within 1.6% and nine in ten within 7%, soft ones worst, but no intensity was compared with a measurement."}, "notes": ["By symmetry, the optical modes are 3A, seen in Raman spectra alone; and 6B + 6E, seen in both Raman and infrared spectra.", "Only a few kinds of bond are examined in naming a mode's motion, so it may also stretch others.", "The lines are at their harmonic, transverse frequencies. Stability away from Γ wasn't calculated. Intensities are areas, averaged over directions and for a mole of the formula as it's written. A relative one has the largest as 100, and is null where symmetry forbids the line. Brackets give the direction of the field that is absorbed. Only the main shares of the kinetic energy are given.", "The remaining notes are on the crystal's structure and ground state.", "The gap in r²SCAN is typically 20 to 30% too narrow, by our tests."], "values": {"infrared_active_lines": 12, "strongest_line_cm-1": 496, "its_intensity_km_per_mol": 2093, "total_intensity_km_per_mol": 3581, "highest_polar_longitudinal_frequency_cm-1": 543, "lines": [{"frequency_cm-1": 151, "symmetry": "E (⊥ c)", "relative_intensity": 0, "raman_active": true, "kinetic_energy": "P 57%, Mg 26%"}, {"frequency_cm-1": 185, "symmetry": "B (∥ c)", "relative_intensity": 0, "raman_active": true, "kinetic_energy": "Mg 44%, P 36%, Si 20%"}, {"frequency_cm-1": 229, "symmetry": "E (⊥ c)", "relative_intensity": 0, "raman_active": true, "kinetic_energy": "P 56%, Si 37%"}, {"frequency_cm-1": 239, "symmetry": "B (∥ c)", "relative_intensity": 0, "raman_active": true, "kinetic_energy": "P 51%, Si 33%, Be 17%"}, {"frequency_cm-1": 311, "symmetry": "A", "relative_intensity": null, "raman_active": true, "kinetic_energy": "P 100%"}, {"frequency_cm-1": 333, "symmetry": "A", "relative_intensity": null, "raman_active": true, "kinetic_energy": "P 100%"}, {"frequency_cm-1": 376, "symmetry": "E (⊥ c)", "relative_intensity": 9, "raman_active": true, "kinetic_energy": "Mg 54%, P 31%"}, {"frequency_cm-1": 382, "symmetry": "A", "relative_intensity": null, "raman_active": true, "kinetic_energy": "P 100%", "motion": "stretches Si–P"}, {"frequency_cm-1": 411, "symmetry": "B (∥ c)", "relative_intensity": 19, "raman_active": true, "kinetic_energy": "P 45%, Mg 43%"}, {"frequency_cm-1": 430, "symmetry": "B (∥ c)", "relative_intensity": 4, "raman_active": true, "kinetic_energy": "P 54%, Si 40%", "motion": "stretches Si–P"}, {"frequency_cm-1": 445, "symmetry": "E (⊥ c)", "relative_intensity": 7, "raman_active": true, "kinetic_energy": "Si 54%, P 32%", "motion": "stretches Si–P"}, {"frequency_cm-1": 461, "symmetry": "E (⊥ c)", "relative_intensity": 1, "raman_active": true, "kinetic_energy": "Be 37%, P 33%, Si 30%", "motion": "stretches Si–P and Be–P"}, {"frequency_cm-1": 485, "symmetry": "B (∥ c)", "relative_intensity": 6, "raman_active": true, "kinetic_energy": "Si 56%, P 33%", "motion": "stretches Si–P"}, {"frequency_cm-1": 496, "symmetry": "E (⊥ c)", "relative_intensity": 100, "raman_active": true, "kinetic_energy": "Be 36%, P 34%, Si 30%", "motion": "stretches Si–P and Be–P"}, {"frequency_cm-1": 519, "symmetry": "B (∥ c)", "relative_intensity": 24, "raman_active": true, "kinetic_energy": "Be 62%, P 24%", "motion": "stretches Be–P"}]}, "structure": {"cell": {"a": 5.368, "c": 10.417}, "sites": [["Mg", "2a", 0, 0, 0], ["Be", "2c", 0, 0.5, 0.25], ["Si", "2b", 0, 0, 0.5], ["Si", "2d", 0, 0.5, 0.75], ["P", "8g", 0.2288, 0.2354, 0.3657]], "relaxed_in": "r²SCAN", "starting_structure": "a calculated one from the Open Quantum Materials Database"}, "ground_state": {"method": "r²SCAN", "program": "dft", "energy_above_hull_meV_per_atom": 54, "magnetic_order": "none"}, "notes_on_the_results": {"notes": ["The Born charges, as means over directions and each element's atoms, are 1.80 for Mg, 1.45 for Be, 2.21 for Si and −1.92 for P. A line's dipole needn't follow from the mean Born charges, since their principal values run from 0.99 to 1.69 for Be and from 1.81 to 2.85 for Si."]}, "run_times": {"this_property": ["r²SCAN DFPT Γ-point phonons, permittivity and Born charges with their ground state (8 atoms, 5×5×5 k-mesh, further k-points of its own for the field's response): 52 s on 4 vCPUs (Intel Xeon 6975P-C)."]}}